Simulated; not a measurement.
{"film": "amorphous InGaZnO₄", "defect": "one H in an oxygen vacancy", "method": "Plane-wave PAW DFT in VASP 6.6.1, with the potentials In_d, Ga_d_GW, Zn, O and H, at 450 eV, in a periodic amorphous cell of about 72 metal atoms, made self-consistent at the one k-point (¼, ¼, ¼). Each run begins with a rough one in PBEsol, which in a charged cell gives a BRMIX warning, as it starts from neutral atoms. Every run is a single point at a structure that r²SCAN relaxed in our DFT code, in a cell that a learned potential had quenched. A defect's structure is a minimum from a search about one site. It needn't be the lowest there, nor its charge the stable one. The cell has one defect for about 100 O, and a uniform background cancels any charge. Its O are matched to the perfect film's by the least movement, which also names any vacant site, and a distance from the defect is from the nearest of that site and its H. r²SCAN and LAK are meta-GGAs, and HSE06 is a screened hybrid. A quadrupole coupling, as NMR sees it, is C_Q = eQV_zz/h, where V_zz is the largest principal value in size of the electric field gradient at the nucleus, with the atoms at rest and no spin. η is that tensor's asymmetry, from 0 to 1, and near 1 the sign of C_Q means little. Q is 2.85783 for ²H, −25.58 for ¹⁷O, 772 for ¹¹⁵In, 107 for ⁷¹Ga and 122 for ⁶⁷Zn, in mb (Pyykkö, Mol. Phys. 116, 1328, 2018), the last good to 8%. The cores are frozen, so their polarisation is left out. The atoms described are any H, any hydroxyl's O, the nearest metal to any H on metal and, where electrons are trapped, the nearby metal or pair of metals whose spheres gain most s electrons in r²SCAN. Beside an H, those must also match the metals that hold the electrons in our DFT code. If that leaves no O or no metal, the most changed one is added, which is that within 4 Å whose 1s level the defect moves most, up or down. In, Ga and Zn count as bonded to O within 2.65, 2.35 and 2.5 Å, and to H within 2.45, 2.2 and 2.25, and H to O within 1.3.", "film's_making": "The film is modelled by 8 cubic, periodic and stoichiometric cells of 168 atoms, with no surface and no hydrogen of their own. A learned potential cooled each from a melt, at 10 K/ps from 1,900 to 700 K, at no pressure. r²SCAN relaxed the cells to zero pressure, though a cube keeps a shear stress of about 1 GPa, and aged them: it put a vacancy (neutral, and +2) or a proton at each O, or a hydride beside each metal atom, relaxed, undid that and relaxed again, and kept any form that was over 0.04 eV lower with no O–O or metal–metal bond. A wider search can still find lower ones. A sputtered or ALD film isn't made so, and its structure may differ.", "known_errors": "Against PySCF's r²SCAN with all electrons in 11 small molecules, the gradients at In, Ga and Zn were on average 10 to 12% too small with the usual potentials, and 2 to 4% with semicore ones, which free the next s and p shells. With either they were about 4% too small at O, and 3% too large at H. In four cells of amorphous InGaZnO₄, semicore potentials raised In's by 10%, Ga's by 9% and Zn's by 4%. No value here is corrected for that. In five defects' cells with the usual potentials, a cutoff of 600 eV or four k-points moved an element's in r²SCAN by under 1% on average. No larger cell was tried, and no second code has repeated a film.", "lab_check": "Against seven measured couplings of Zn, Ga and O in crystalline oxides and hydroxides, r²SCAN's median miss was 20%, which misses our bar of 15%, LAK's 20% and HSE06's 18%. r²SCAN's were 20 to 26% too small at three Ga, 43% at the one Zn, and up to 17% too large at three O. With semicore potentials, which we tried afterwards, its median miss was 18%. We found none at In or H, or in a film.", "series": "Quadrupole couplings: single H atoms in oxygen vacancies in amorphous InGaZnO₄", "cell": {"name": "cell 4, site 73", "atoms_with_no_defect": "In24 Ga24 Zn24 O96", "side_Å": 12.96, "film's_density_g/cm³": 5.84}, "charge": "−1", "hydrogen_is": "H on metal", "metals_about_the_vacant_site_in_the_perfect_film": "In2Ga", "atoms_within_4_Å_of_the_defect_or_described_below,_by_their_numbers_in_this_cell,_xyz_in_Å": "the vacant site: 0.68 -0.44 0.58; H 167: 0.00 0.00 0.00; Ga 40: 0.06 -0.18 -1.59; O 163: 2.11 0.51 1.49; Ga 42: 0.46 1.44 1.50; O 143: -1.41 1.66 1.16; In 5: 2.98 0.19 -0.34; O 92: -1.85 -1.86 0.79; O 74: 1.86 -0.71 -1.91; In 4: -0.23 -2.90 1.44; O 152: 0.20 1.52 -2.31; O 149: -0.75 -1.60 -2.35; In 3: -0.99 2.63 -0.88; O 76: 0.80 2.85 0.37; In 19: -2.64 -0.08 1.48; O 151: -3.05 0.12 -0.64; O 122: 0.46 1.18 3.33; O 78: 1.90 -3.25 1.79; O 79: 0.51 -3.57 -0.51; In 22: -2.55 -1.79 -1.29; O 111: 3.94 -1.55 0.22; In 7: 2.31 0.27 3.68; O 110: -0.02 -2.69 3.48; In 13: 1.20 -2.85 -2.52; Ga 26: 3.60 -3.09 1.08", "about_this_form": ["A wider search in r²SCAN has since found a lower form at this site and charge.", "In r²SCAN this form's highest filled level lies over the conduction edge or within 0.3 eV of it, so in a larger cell the band may take its electrons.", "Its H is bonded as at charge +1, and metals nearby trap the two further electrons. Except in Ga-rich films with no In, such forms nearly always lie over their site's form at +1 in HSE06, even with the Fermi level at the conduction edge."], "nuclei": [{"nucleus": "²H of atom 167", "is": "an H on metal", "neighbours_(and_how_many_O_each_metal_has)": "Ga at 1.60 Å (3 O), Ga at 2.12 Å (4 O); nearest O at 2.47 and 2.63 Å", "C_Q_MHz": {"r²SCAN": 0.073, "LAK": 0.076, "HSE06": 0.075}, "η": {"r²SCAN": 0.08, "LAK": 0.09, "HSE06": 0.09}}, {"nucleus": "¹⁷O of atom 163", "is": "the most changed O within 4 Å", "neighbours_(and_how_many_O_each_metal_has)": "Ga at 1.89 Å (4 O), In at 2.05 Å (5 O), In at 2.22 Å (5 O)", "from_the_defect_Å": 1.94, "in_the_perfect_film": "Ga at 1.93 Å (6 O), In at 2.16 Å (5 O), In at 2.19 Å (5 O)", "moved_from_there_Å": 0.89, "in_the_perfect_film_in_r²SCAN": {"C_Q_MHz": 4.18, "η": 0.33}, "C_Q_MHz": {"r²SCAN": 4.83, "LAK": 4.41, "HSE06": 5.11}, "η": {"r²SCAN": 0.31, "LAK": 0.29, "HSE06": 0.33}}, {"nucleus": "⁷¹Ga of atom 40", "is": "the nearest metal to an H on metal", "neighbours": "O at 1.80, 1.85 and 1.90 Å; H at 1.60 Å; nearest metal In at 2.95 Å", "from_the_defect_Å": 1.6, "in_the_perfect_film": "O at 1.84, 1.89, 1.95, 2.00 and 2.02 Å; nearest metal Ga at 2.85 Å", "moved_from_there_Å": 1.86, "in_the_perfect_film_in_r²SCAN": {"C_Q_MHz": -14.9, "η": 0.74}, "C_Q_MHz": {"r²SCAN": 21.8, "LAK": 21.8, "HSE06": 22.2}, "η": {"r²SCAN": 0.82, "LAK": 0.82, "HSE06": 0.89}}, {"nucleus": "¹¹⁵In of atom 13", "is": "a metal with a share of the trapped electrons", "neighbours": "O at 2.24, 2.32, 2.33 and 2.45 Å; nearest metal Ga at 3.06 Å", "from_the_defect_Å": 3.96, "in_the_perfect_film": "O at 2.02, 2.07, 2.09 and 2.18 Å; nearest metal Ga at 3.34 Å", "moved_from_there_Å": 0.59, "s_electrons_gained_in_r²SCAN": 0.29, "in_the_perfect_film_in_r²SCAN": {"C_Q_MHz": -147, "η": 0.52}, "C_Q_MHz": {"r²SCAN": -160, "LAK": -161, "HSE06": -168}, "η": {"r²SCAN": 0.29, "LAK": 0.28, "HSE06": 0.29}}], "other_atoms_within_4_Å": {"columns": "the atom (and its neighbours), its distance from the defect in Å, C_Q in MHz in the perfect film in r²SCAN, the same here in r²SCAN, LAK and HSE06, and η here in r²SCAN", "rows": ["Ga 42 (4 O and 1 H, was 4 O) 2.10 19.8 34.8 35.1 36.1 0.29", "O 143 (In2GaZn) 2.47 2.30 2.84 2.71 2.94 0.13", "In 5 (5 O) 2.56 -127 -248 -244 -260 0.58", "O 92 (In3) 2.74 4.75 5.08 4.65 5.31 0.51", "O 74 (In3Ga, was In3) 2.75 5.36 0.95 0.84 1.05 0.58", "In 4 (5 O) 2.76 241 303 299 326 0.54", "O 152 (In2GaZn) 2.77 2.26 5.29 4.93 5.55 0.46", "O 149 (In2Ga) 2.94 5.46 4.82 4.54 5.03 0.22", "In 3 (6 O) 2.95 153 174 171 182 0.29", "O 76 (In2Ga) 2.98 5.38 5.09 4.68 5.38 0.49", "In 19 (5 O) 3.03 107 100 98 107 0.49", "O 151 (In3) 3.11 4.75 3.87 3.43 4.17 0.33", "O 122 (InGa2) 3.20 4.78 4.10 3.70 4.36 0.16", "O 78 (InGa2Zn) 3.29 3.52 3.89 -3.59 4.07 0.96", "O 79 (In2Zn2) 3.32 -3.18 -1.55 -1.39 -1.52 0.43", "In 22 (5 O) 3.38 250 -240 -239 -251 0.22", "O 111 (InGa2) 3.46 5.23 4.61 4.21 4.84 0.40", "In 7 (5 O) 3.58 -114 124 123 132 0.61", "O 110 (InGaZn) 3.74 4.89 4.52 4.03 4.80 0.29", "Ga 26 (4 O) 3.98 -12.4 -11.8 -11.7 -12.1 0.07"]}, "run_times": ["r²SCAN ground state, with core levels and field gradients, in VASP, 2 runs (168 atoms): 459 to 1,881 s each on 16 vCPUs (AMD EPYC, Intel Xeon).", "LAK ground state, with core levels and field gradients, in VASP (168 atoms): 705 s on 16 vCPUs (Intel Xeon).", "HSE06 ground state, with core levels and field gradients, in VASP (168 atoms): 3,663 s on 16 vCPUs (AMD EPYC)."]}